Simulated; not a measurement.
{"formula": "C10H15Cl2N3Zn", "space_group": "P-1", "property": "Bader charges", "method": {"name": "r²SCAN+rVV10, with Bader's analysis of the density", "program": "our DFT code", "known_error": "In our tests on over 100 crystals, our DFT code's and VASP's mean charges of an element differed by 0.01 e in the median, and by about 0.3 e at most, in perchlorates, where our DFT code's match a calculation with all the electrons."}, "notes": ["Sites are numbered by element in the order of the structure's list, and are given only where an element's atoms differ by 0.05 e or more.", "A Bader charge is not an oxidation state: in a salt it's usually smaller, and in an alloy it also counts how the atoms share the space.", "Our own script averages the atoms' charges, and gives any maximum of the density on a bond between two like atoms of a non-metal or metalloid to those atoms.", "The remaining notes are on the crystal's structure and ground state.", "In a crystal of molecules, the gap in r²SCAN+rVV10 was typically 35 to 45% narrower than by G₀W₀ in our tests."], "structure": {"cell": {"a": 8.176, "b": 8.131, "c": 10.492, "alpha": 111.06, "beta": 95.99, "gamma": 104.82}, "sites": [["N", "2i", 0.1109, 0.1582, 0.3658], ["N", "2i", 0.2179, 0.0013, 0.786], ["N", "2i", 0.2231, 0.3074, 0.9898], ["H", "2i", 0.0408, 0.2928, 0.2424], ["H", "2i", 0.0589, 0.4162, 0.4238], ["H", "2i", 0.0845, 0.147, 0.4562], ["H", "2i", 0.0979, 0.4913, 0.0874], ["H", "2i", 0.1982, 0.8256, 0.5802], ["H", "2i", 0.2545, 0.7371, 0.7057], ["H", "2i", 0.3396, 0.3856, 0.4689], ["H", "2i", 0.3301, 0.245, 0.2927], ["H", "2i", 0.348, 0.693, 0.2841], ["H", "2i", 0.3533, 0.1118, 0.5311], ["H", "2i", 0.3638, -0.0095, 0.3558], ["H", "2i", 0.367, 0.6754, 0.9061], ["H", "2i", 0.3734, 0.3896, 0.713], ["H", "2i", 0.4655, 0.0285, 0.8822], ["H", "2i", 0.4673, 0.8032, 0.534], ["Zn", "2i", 0.0168, 0.1175, 0.8051], ["C", "2i", 0.0162, 0.2775, 0.3387], ["C", "2i", 0.1765, 0.8162, 0.6792], ["C", "2i", 0.2185, 0.4591, 0.0922], ["C", "2i", 0.2992, 0.2412, 0.3906], ["C", "2i", 0.3569, 0.0834, 0.8798], ["C", "2i", 0.3599, 0.5716, 0.203], ["C", "2i", 0.3685, 0.2594, 0.993], ["C", "2i", 0.3929, 0.1283, 0.4387], ["C", "2i", 0.4836, 0.6351, 0.9018], ["C", "2i", 0.4886, 0.4754, 0.7948], ["Cl", "2i", 0.0254, 0.3018, 0.6826], ["Cl", "2i", 0.1921, 0.8789, 0.068]], "relaxed_in": "r²SCAN+rVV10", "starting_structure": "a measured one from the Crystallography Open Database"}, "values": {"mean_charges_e": {"N": -1.26, "H": 0.08, "Zn": 1.22, "C": 0.28, "Cl": -0.71}, "charges_of_unlike_sites_e": {"N1": -1.12, "N2": -1.31, "N3": -1.33, "H1": 0.05, "H2": 0.03, "H3": 0.4, "H4": 0.11, "H5": 0.06, "H6": 0.04, "H7": -0.01, "H8": 0.04, "H9": 0.08, "H10": 0.0, "H11": 0.03, "H12": 0.11, "H13": 0.1, "H14": 0.12, "H15": 0.01, "C1": 0.34, "C2": 0.36, "C3": 0.58, "C4": 0.35, "C5": 0.74, "C6": -0.02, "C7": 0.54, "C8": -0.02, "C9": -0.03, "C10": -0.04}, "mean_basin_volumes_Å3": {"N": 12.3, "H": 6.5, "Zn": 11.1, "C": 9.3, "Cl": 33.2}}, "ground_state": {"method": "r²SCAN+rVV10", "program": "our DFT code", "energy_above_hull_meV_per_atom": 159, "magnetic_order": "none"}, "notes_on_the_results": {"notes": ["The remaining notes are on the crystal's structure and ground state.", "Its volume ends 8% smaller than in the measured structure from which it began. The calculation leaves out thermal and zero-point expansion."]}, "run_times": {"this_property": ["Our DFT code, r²SCAN+rVV10 single point with Bader charges (62 atoms, 75 k-points): 44 s on 16 vCPUs (AMD EPYC)."]}}